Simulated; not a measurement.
{"formula": "C8H6MoO3", "space_group": "P2_1/c", "property": "Bader charges", "method": {"name": "r²SCAN+rVV10, with Bader's analysis of the density", "program": "our DFT code", "known_error": "In our tests on over 100 crystals, our DFT code's and VASP's mean charges of an element differed by 0.01 e in the median, and by about 0.3 e at most, in perchlorates, where our DFT code's match a calculation with all the electrons."}, "notes": ["Sites are numbered by element in the order of the structure's list, and are given only where an element's atoms differ by 0.05 e or more.", "A Bader charge is not an oxidation state: in a salt it's usually smaller, and in an alloy it also counts how the atoms share the space.", "Our own script averages the atoms' charges, and gives any maximum of the density on a bond between two like atoms of a non-metal or metalloid to those atoms.", "The remaining notes are on the crystal's structure and ground state.", "In a crystal of molecules, the gap in r²SCAN+rVV10 was typically 35 to 45% narrower than by G₀W₀ in our tests."], "structure": {"cell": {"a": 10.948, "b": 7.496, "c": 11.315, "beta": 118.12}, "sites": [["Mo", "4e", 0.2363, 0.006, 0.2329], ["H", "4e", 0.1723, 0.6071, 0.1714], ["H", "4e", 0.1967, 0.6977, 0.4842], ["H", "4e", 0.2293, 0.008, 0.3808], ["H", "4e", 0.3885, 0.6837, 0.4103], ["H", "4e", 0.4288, 0.4992, 0.609], ["H", "4e", 0.4522, 0.0736, 0.6279], ["C", "4e", 0.0509, 0.5136, 0.7189], ["C", "4e", 0.1429, 0.1951, 0.0976], ["C", "4e", 0.2546, 0.6997, 0.1891], ["C", "4e", 0.2669, 0.6962, 0.5905], ["C", "4e", 0.3114, 0.2192, 0.3432], ["C", "4e", 0.3687, 0.7592, 0.8155], ["C", "4e", 0.3898, 0.591, 0.6563], ["C", "4e", 0.4527, 0.6307, 0.7954], ["O", "4e", 0.0563, 0.0288, 0.7859], ["O", "4e", 0.0897, 0.1914, 0.5216], ["O", "4e", 0.3573, 0.1574, 0.9112]], "relaxed_in": "r²SCAN+rVV10", "starting_structure": "a measured one from the Crystallography Open Database"}, "values": {"mean_charges_e": {"Mo": 1.42, "H": 0.07, "C": 0.23, "O": -1.21}, "charges_of_unlike_sites_e": {"H1": 0.13, "H2": 0.1, "H3": -0.16, "H4": 0.11, "H5": 0.12, "H6": 0.1, "C1": 0.89, "C2": 0.89, "C3": -0.16, "C4": -0.18, "C5": 0.88, "C6": -0.16, "C7": -0.18, "C8": -0.17}, "mean_basin_volumes_Å3": {"Mo": 13.9, "H": 6.6, "C": 11.3, "O": 19.7}}, "ground_state": {"method": "r²SCAN+rVV10", "program": "our DFT code", "energy_above_hull_meV_per_atom": 342, "magnetic_order": "none"}, "notes_on_the_results": {"notes": ["The remaining notes are on the crystal's structure and ground state.", "Its volume ends 6% smaller than in the measured structure from which it began. The calculation leaves out thermal and zero-point expansion."]}, "run_times": {"this_property": ["Our DFT code, r²SCAN+rVV10 single point with Bader charges (72 atoms, 48 k-points): 64 s on 16 vCPUs (Intel Xeon)."]}}